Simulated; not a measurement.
{"formula": "NaAgPuBr6", "space_group": "P-31c", "property": "Bader charges", "method": {"name": "r²SCAN+U (U = 1 eV on Pu), with Bader's analysis of the density", "program": "our DFT code", "known_error": "In our tests on over 100 crystals, our DFT code's and VASP's mean charges of an element differed by 0.01 e in the median, and by about 0.3 e at most, in perchlorates, where our DFT code's match a calculation with all the electrons."}, "notes": ["A Bader charge is not an oxidation state: in a salt it's usually smaller, and in an alloy it also counts how the atoms share the space.", "Our own script averages the atoms' charges, and gives any maximum of the density on a bond between two like atoms of a non-metal or metalloid to those atoms.", "The values leave out spin–orbit coupling.", "The remaining notes are on the crystal's structure and ground state.", "r²SCAN+U can choose the wrong magnetic order, or give one to a crystal that really has none."], "caution": "The crystal's structure or ground state is in some doubt; see the notes after the results.", "values": {"mean_charges_e": {"Na": 0.87, "Ag": 0.6, "Pu": 2.09, "Br": -0.59}, "mean_basin_volumes_Å3": {"Na": 9.5, "Ag": 20.7, "Pu": 19.4, "Br": 38.2}}, "structure": {"cell": {"a": 7.096, "c": 12.877}, "sites": [["Na", "2c", "1/3", "2/3", 0.25], ["Ag", "2b", 0, 0, 0], ["Pu", "2d", "2/3", "1/3", 0.25], ["Br", "12i", 0.0194, 0.3485, 0.6232]], "relaxed_in": "r²SCAN+U (U = 1 eV on Pu)", "starting_structure": "a calculated one from the Alexandria database"}, "ground_state": {"method": "r²SCAN+U", "program": "our DFT code", "energy_above_hull_meV_per_atom": 17, "magnetic_order": "ferromagnetic", "kind_of_order_is_decided_in_this_method": false}, "notes_on_the_results": {"notes": ["The remaining notes are on the crystal's structure and ground state.", "The ground state's moments on plutonium are the spins alone, without the orbital moments that spin–orbit coupling brings. The real moments on plutonium, and their order, may be quite different, or they may vanish.", "The magnetic order is undecided, since the lowest states are too close to rank with confidence. The spins lie 7.1 Å or more apart and hardly couple, so they would be paramagnetic at all but the lowest temperatures."]}, "run_times": {"this_property": ["Our DFT code, r²SCAN+U single point with Bader charges (18 atoms, 108 k-points, spin-polarised): 82 s on 16 vCPUs (Intel Xeon)."]}}